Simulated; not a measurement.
{"formula": "NiGaCrO4", "space_group": "Imma", "property": "band gap and magnetic moments under pressure", "method": {"name": "r²SCAN+U (U = 2.4 eV on Ni and 1 eV on Cr), from cells of slightly less and more volume with the shape and atoms relaxed, at 0 K", "program": "dft", "known_error": "In our tests of r²SCAN on nine mostly stiff crystals without moments, the gap's dE/d ln V was on average 1.0 eV from the measured one and its dE/dP 7 meV per GPa, though a soft crystal's error per GPa can be many times that, and those tests say nothing of a magnet's slopes."}, "notes": ["The remaining notes are on the crystal's structure and ground state.", "In our tests on oxides, the gap in r²SCAN with a U missed measured ones by 0.5 eV on average, and was about as often too wide as too narrow.", "r²SCAN+U can choose the wrong magnetic order, or give one to a crystal that really has none."], "caution": "The crystal's structure or ground state is in some doubt; see the notes after the results.", "structure": {"cell": {"a": 5.81, "b": 5.868, "c": 8.302}, "sites": [["Ni", "4c", 0.25, 0.25, 0.25], ["Ga", "4e", 0, 0.25, 0.6323], ["Cr", "4a", 0, 0, 0], ["O", "8h", 0, 0.0069, 0.2386], ["O", "8i", 0.2362, 0.25, -0.0003]], "relaxed_in": "r²SCAN+U (U = 2.4 eV on Ni and 1 eV on Cr)", "starting_structure": "a calculated one from the Alexandria database"}, "values": {"gap_slope_with_pressure_meV_per_GPa": 6.9, "gap_slope_with_log_volume_eV": -1.49, "least_direct_gap_slope_with_log_volume_eV": -1.99, "log_moment_slope_with_log_volume": 0.13, "hydrostatic_bulk_modulus_GPa": 214}, "ground_state": {"method": "r²SCAN+U", "program": "dft", "energy_above_hull_meV_per_atom": 5, "band_gap_eV": 2.61, "magnetic_order": "antiferromagnetic"}, "notes_on_the_results": {"notes": ["With 2% less and more volume (steps of 0.02 in ln V), and the shape and atoms relaxed, in the same magnetic order, the pressure changes by +4.46 and −4.09 GPa, which is a bulk modulus of 214 GPa. Each 1% of volume changes a by 0.33%, b by 0.33% and c by 0.33%.", "The r²SCAN+U gap changes by +29 meV when squeezed and by −30 meV when stretched, so dE/d ln V is −1.49 eV and dE/dP is 6.9 meV per GPa.", "The least direct gap changes by +40 meV when squeezed and by −40 meV when stretched, so its dE/d ln V is −1.99 eV and its dE/dP is 9.3 meV per GPa.", "The integral of the spin density's size, which is 0.72 μB per atom, changes by −0.27% when squeezed and by +0.27% when stretched, so d ln m/d ln V is 0.13.", "The remaining notes are on the crystal's structure and ground state.", "The crystal lies 5 meV per atom above another structure of this formula, one from OQMD in space group P4_122."]}, "run_times": {"this_property": ["r²SCAN+U relaxation in a fixed cell, 6 runs (28 atoms, 150 k-points, spin-polarised): from 30 s (2 steps) to 62 s (4 steps) on 16 vCPUs (AMD EPYC), summing to 4.5 min.", "r²SCAN+U single point with band energies, 3 runs (28 atoms, 150 k-points, bands at 48 k-points, spin-polarised): 38 to 69 s each on 16 vCPUs (AMD EPYC), summing to 2.6 min.", "Together these used 1.9 vCPU-hours."]}}